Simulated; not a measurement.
{"formula": "ScNi6Si4", "space_group": "P-6m2", "property": "Bader charges", "method": {"name": "r²SCAN, with Bader's analysis of the density", "program": "our DFT code", "known_error": "In our tests on over 100 crystals, our DFT code's and VASP's mean charges of an element differed by 0.01 e in the median, and by about 0.3 e at most, in perchlorates, where our DFT code's match a calculation with all the electrons."}, "notes": ["Sites are numbered by element in the order of the structure's list, and are given only where an element's atoms differ by 0.05 e or more.", "A Bader charge is not an oxidation state: in a salt it's usually smaller, and in an alloy it also counts how the atoms share the space.", "Our own script averages the atoms' charges, and gives any maximum of the density on a bond between two like atoms of a non-metal or metalloid to those atoms.", "Electrons between the atoms, as in an electride, count as an atom's unless the density has a maximum there."], "structure": {"cell": {"a": 6.535, "c": 3.578}, "sites": [["Sc", "1a", 0, 0, 0], ["Ni", "3j", 0.5348, 0.4652, 0], ["Ni", "3k", 0.2025, 0.7975, 0.5], ["Si", "1c", "1/3", "2/3", 0], ["Si", "3k", 0.8078, 0.1922, 0.5]], "relaxed_in": "r²SCAN", "starting_structure": "a calculated one from the Alexandria database"}, "values": {"mean_charges_e": {"Sc": 1.62, "Ni": -0.44, "Si": 0.26}, "charges_of_unlike_sites_e": {"Ni1": -0.35, "Ni2": -0.53, "Si1": 0.42, "Si2": 0.2}, "mean_basin_volumes_Å3": {"Sc": 10.5, "Ni": 12.2, "Si": 12.2}}, "ground_state": {"method": "r²SCAN", "program": "our DFT code", "energy_above_hull_meV_per_atom": 0, "magnetic_order": "none"}, "run_times": {"this_property": ["Our DFT code, r²SCAN single point with Bader charges (11 atoms, 896 k-points): 61 s on 4 vCPUs (AMD EPYC)."]}}